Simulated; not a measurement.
{"formula": "K2Sn(NH2)6", "space_group": "R-3", "property": "point defect", "of": {"defect": "Eu on K's site"}, "method": {"name": "HSE06 supercell at one k-point, with the atoms held where r²SCAN left them after a search in PBEsol, and corrected for its size", "program": "VASP 6.6.1, with our DFT code for the band gap and the permittivities, and pydefect 0.10.1 for the correction", "known_error": "Levels of a 4f shell weren't checked against measurement, but in r²SCAN Eu's lay 1.1 and 2.9 eV nearer the valence band, in two crystals, than an empirical model of spectra puts them."}, "notes": ["Charges from +2 to 0 were calculated, in a supercell of 84 atoms whose images lie 9.9 Å apart. There, at one mean-value k-point, away from Γ, VASP relaxed eleven defect structures with PBEsol, and then, with r²SCAN, the best at each charge that the defect held. A relaxation stops, often at its first step in the second functional, once it is predicted to gain under 4 meV more in the first or 8 meV in the second, and that gain is counted. One that runs out of steps may have up to 50 meV left. The size correction (after Kumagai and Oba) uses a static permittivity of 4.7 to 5.3 by axis.", "Where Eu has a partly filled d or f shell, its levels are less sure, since its structures and spins come from semilocal functionals, and a hybrid too can misplace such a shell. Spin–orbit coupling is left out, though it is strong in the f shell of Eu.", "Each charge's spin was set by Hund's rule. Only the nearest neighbours are listed, so longer bonds may be left out.", "The remaining notes are on the crystal's structure and ground state.", "The gap in r²SCAN is typically 20 to 30% too narrow, by our tests."], "caution": "Some of these results are doubtful; see the notes after them.", "structure": {"cell": {"a": 6.317, "c": 20.026}, "sites": [["K", "6c", 0, 0, 0.178], ["Sn", "3a", 0, 0, 0], ["N", "18f", 0.003, 0.2795, 0.0657], ["H", "18f", 0.0421, 0.7636, 0.2957], ["H", "18f", 0.0692, 0.5534, 0.2584]], "relaxed_in": "r²SCAN", "starting_structure": "a calculated one from the Materials Project"}, "values": {"host_band_gap_eV": 3.84, "stable_charges": [2, 1, 0], "further_charges_may_be_stable": true, "transition_levels": [{"charges": "+2/+1", "above_valence_band_eV": 0.72, "below_conduction_band_eV": 3.11}, {"charges": "+1/0", "above_valence_band_eV": null, "below_conduction_band_eV": null}]}, "ground_state": {"method": "r²SCAN", "program": "our DFT code", "energy_above_hull_meV_per_atom": 0, "magnetic_order": "none"}, "notes_on_the_results": {"notes": ["VASP then ran HSE06 on three of the defect's structures and on the perfect cell, with the atoms held. Those are the states that were stable in r²SCAN or might become so, with any other spin that lay lowest in PBEsol but that neither of the two could hold, and the hybrid hasn't tested any other charge. The valence-band top is the perfect cell's highest level, moved by r²SCAN's step from its k-point to the true top, and the gap of 3.8 eV is HSE06's by our DFT code. These values leave out spin–orbit coupling, which hardly changes the ground state's gap.", "As the Fermi level rises through the gap, the defect's charge goes from +2 to +1, then 0. (+2/+1) lies 0.72 eV above the valence-band top and 3.11 eV below the conduction-band bottom. (+1/0) isn't settled: at a charge of 0, a further electron may well be held like the one before it, but this method can't show by how much. It isn't known whether the defect can turn negative.", "Counting from the valence-band top, the study from r²SCAN's energies, in the same gap, has (+2/+1) at 0.91 eV; (+1/0) at 3.67 eV.", "At a charge of +2, with six unpaired electrons and 98% of the atoms' spin on one Eu, it has 6 N at 2.54 to 2.57 Å and 9 H at 2.76 to 3.10 Å, where K had 6 N at 2.85 to 2.93 Å and 9 H at 2.87 to 3.46 Å. At a charge of +1, with seven unpaired electrons and 99% of the atoms' spin on one Eu, it has 6 N at 2.66 to 2.69 Å and 9 H at 2.81 to 3.21 Å, where K had 6 N at 2.85 to 2.93 Å and 9 H at 2.87 to 3.46 Å.", "In HSE06 some of the charge is in a band at a charge of 0, so that state is left out.", "These further numbers aren't settled. A state at a charge of 0 isn't counted, since some of the charge is in a band. If it is counted, then by HSE06's own states, at +2, +1 and 0, (+1/0) lies 0.02 eV inside the conduction band. The energy of so spread an electron depends on the cell. At its one k-point, the perfect crystal's lowest empty level lies 0.61 eV above the conduction-band bottom, and the electron gains up to 0.14 eV by exchange with itself.", "HSE06 often makes so wide a gap too narrow, by a few tenths of an eV or, in the widest, by over 2 eV, so levels may lie further from one edge or both than is given, and one just inside the true gap may be missed."]}, "run_times": {"this_property": ["Our DFT code, r²SCAN single point (21 atoms, 50 k-points): 6 s on 4 vCPUs (AMD EPYC).", "Our DFT code, HSE06 single point (21 atoms, 50 k-points): 31 s on 16 vCPUs (AMD EPYC).", "Our DFT code, r²SCAN single point with band energies (21 atoms, 98 k-points, bands at 4 k-points): 9 s on 4 vCPUs (AMD EPYC).", "Our DFT code, r²SCAN DFPT Γ-point phonons, permittivity and Born charges with their ground state (21 atoms, 81 k-points, further k-points of its own for the field's response): 32 s on 16 vCPUs (AMD EPYC).", "pydefect, finite-size charge corrections, 11 runs: 2 to 3 s each on 4 vCPUs (AMD EPYC), summing to 26 s.", "Its runs, timed or not, include those on the perfect crystal, and the semilocal search for the defect's structures."]}}